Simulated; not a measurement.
{"film": "amorphous InGaZnO₄", "defect": "an oxygen vacancy", "method": "Plane-wave PAW DFT in VASP 6.6.1, with the potentials In_d, Ga_d_GW, Zn, O and H, at 450 eV, in a periodic amorphous cell of about 72 metal atoms, made self-consistent at the one k-point (¼, ¼, ¼). Each run begins with a rough one in PBEsol, which in a charged cell gives a BRMIX warning, as it starts from neutral atoms. Every run is a single point at a structure that r²SCAN relaxed in our DFT code, in a cell that a learned potential had quenched. A defect's structure is a minimum from a search about one site. It needn't be the lowest there, nor its charge the stable one. The cell has one defect for about 100 O, and a uniform background cancels any charge. Its O are matched to the perfect film's by the least movement, which also names any vacant site, and a distance from the defect is from the nearest of that site and its H. r²SCAN and LAK are meta-GGAs, and HSE06 is a screened hybrid. A hyperfine coupling, as ESR or ENDOR sees it, is between the cell's one unpaired electron and a nucleus, with the atoms at rest, scalar relativity and no spin–orbit coupling. It has an isotropic (Fermi contact) part and a dipolar one, and its principal values include both. The core's polarisation is included for O, and left out for the metals. The nuclear g-factors are 5.586 for ¹H, −0.758 for ¹⁷O, 1.231 for ¹¹⁵In, 1.344 for ⁶⁹Ga and 0.350 for ⁶⁷Zn, from PySCF's table. An atom's spin is that within its own sphere, so the atoms' spins add up to less than one, and H's small sphere holds only about 37% of a neutral H atom's. The spread is the share of the atoms over which the spin lies, by the participation ratio of their spins' sizes. The pattern's standard deviation is that in field of all the ESR lines together, resolved splittings included, from the couplings of all the cell's In, Ga and H, taken as those isotopes, over all directions, at a g of 2 and in a much greater field. It isn't one line's width, and where one nucleus gives most of it, ESR may see separate lines. In, Ga and Zn count as bonded to O within 2.65, 2.35 and 2.5 Å, and to H within 2.45, 2.2 and 2.25, and H to O within 1.3.", "film's_making": "The film is modelled by 8 cubic, periodic and stoichiometric cells of 168 atoms, with no surface and no hydrogen of their own. A learned potential cooled each from a melt, at 10 K/ps from 1,900 to 700 K, at no pressure. r²SCAN relaxed the cells to zero pressure, though a cube keeps a shear stress of about 1 GPa, and aged them: it put a vacancy (neutral, and +2) or a proton at each O, or a hydride beside each metal atom, relaxed, undid that and relaxed again, and kept any form that was over 0.04 eV lower with no O–O or metal–metal bond. A wider search can still find lower ones. A sputtered or ALD film isn't made so, and its structure may differ.", "known_errors": "Such a form is almost never the stable one, and many sites have none. Of about 2,100, 99% lay over the mean of the two neighbouring charges in HSE06, and a neutral H atom by 1.7 to 3.2 eV. In eight small radicals in r²SCAN, each element's largest principal values were on average within 3% of those of PySCF with all electrons. In another, whose spin lies in a p orbital of O, r²SCAN's isotropic part there was 50% too large, and HSE06's 4%. At a Zn with spin in its d shell, the core's term that is left out can exceed the isotropic coupling. In six defects' cells in r²SCAN, four k-points moved the largest isotropic coupling by at most 3%, though in three the gap closed, so a larger cell, which wasn't tried, might not hold the electron so. LAK's and HSE06's values are at r²SCAN's structure, and would differ at their own. No second code has repeated a film.", "lab_check": "Against the largest principal values at ten nuclei, of interstitial Zn in ZnSe, H in CaF₂, muonium in MgO and the radicals ZnH, GaO and InO, HSE06's median miss was 5%, with eight within 30%, which passes our bars of 15% and three quarters. r²SCAN's was 5%, and LAK's 6%. But the only Ga and In among them, in GaO and InO, were 46 and 68% too small in HSE06, 30 and 44% in r²SCAN, and 10 and 12% in LAK. We found no measured coupling of a vacancy, or in a film.", "series": "Hyperfine couplings: oxygen vacancies in amorphous InGaZnO₄", "cell": {"name": "cell 3, site 151", "atoms_with_no_defect": "In24 Ga24 Zn24 O96", "side_Å": 12.92, "film's_density_g/cm³": 5.84}, "charge": "+1", "metals_about_the_vacant_site_in_the_perfect_film": "In3Zn", "atoms_within_4_Å_of_the_defect_or_described_below,_by_their_numbers_in_this_cell,_xyz_in_Å": "the vacant site: 0.00 0.00 0.00; In 9: -0.96 0.81 -1.29; Zn 48: -1.29 -0.19 1.34; In 8: 1.91 0.24 1.59; O 162: -0.08 -0.79 -2.37; In 1: 1.27 -1.97 -1.22; O 136: 1.91 -1.71 0.81; O 86: 0.12 -0.51 2.64; O 116: 2.59 1.03 -0.32; O 80: -2.19 -1.80 0.80; O 148: 0.49 2.10 -2.06; O 96: -1.77 1.70 1.88; O 112: 1.28 2.30 1.96; Ga 27: 2.13 2.49 -1.32; O 101: -0.27 -3.39 -1.03; O 124: -2.09 2.69 -1.03; Ga 38: -0.39 3.00 2.14; Ga 45: -1.33 -3.42 0.50; O 131: -2.92 0.70 -2.36; In 20: 1.03 -2.51 2.88; In 7: 0.55 2.43 -4.13", "electrons": "one more than O²⁻, OH⁻, H⁻ and H₂ need", "energy_over_the_mean_of_the_two_neighbouring_charges'_forms_in_HSE06_in_dft,_which_is_positive_if_this_form_is_never_the_stable_one_eV": 0.8, "spin's_spread": {"r²SCAN": 0.044, "LAK": 0.042, "HSE06": 0.037}, "atom_with_the_most_spin_in_its_sphere": {"r²SCAN": "In 9", "LAK": "In 9", "HSE06": "In 9"}, "nuclei,_which_are_any_H_and_the_atoms_with_the_most_spin_or_contact_density": [{"nucleus": "¹¹⁵In of atom 9", "neighbours": "O at 2.08, 2.12, 2.21 and 2.23 Å; nearest metal Zn at 2.84 Å", "from_the_defect_Å": 1.8, "in_the_perfect_film": "O at 2.05, 2.06, 2.11, 2.19 and 2.19 Å; nearest metal Ga at 2.84 Å", "moved_from_there_Å": 0.3, "spin_in_s,_p_and_d": {"r²SCAN": "0.098 0.094 0.009", "LAK": "0.106 0.104 0.005", "HSE06": "0.117 0.097 0.010"}, "isotropic_coupling_MHz": {"r²SCAN": 2962, "LAK": 3003, "HSE06": 3223}, "principal_values_MHz": {"r²SCAN": [2864, 2867, 3155], "LAK": [2898, 2900, 3210], "HSE06": [3117, 3119, 3433]}}, {"nucleus": "⁶⁷Zn of atom 48", "neighbours": "O at 1.92, 1.95 and 2.02 Å; nearest metal In at 2.84 Å", "from_the_defect_Å": 1.87, "in_the_perfect_film": "O at 1.92, 1.97, 1.97 and 2.07 Å; nearest metal In at 3.05 Å", "moved_from_there_Å": 0.16, "spin_in_s,_p_and_d": {"r²SCAN": "0.025 0.036 0.025", "LAK": "0.024 0.038 0.023", "HSE06": "0.027 0.038 0.021"}, "isotropic_coupling_MHz": {"r²SCAN": 108, "LAK": 102, "HSE06": 115}, "principal_values_MHz": {"r²SCAN": [96, 103, 126], "LAK": [89, 96, 121], "HSE06": [103, 109, 133]}}, {"nucleus": "¹⁷O of atom 162", "neighbours_(and_how_many_O_each_metal_has)": "Ga at 1.87 Å (4 O), In at 2.12 Å (4 O), In at 2.13 Å (5 O)", "from_the_defect_Å": 2.5, "in_the_perfect_film": "Ga at 1.84 Å (4 O), In at 2.11 Å (5 O), In at 2.14 Å (5 O)", "moved_from_there_Å": 0.37, "spin_in_s,_p_and_d": {"r²SCAN": "0.006 0.066 0.000", "LAK": "0.006 0.068 0.000", "HSE06": "0.006 0.065 0.000"}, "isotropic_coupling_MHz": {"r²SCAN": -50.2, "LAK": -52.5, "HSE06": -52.1}, "principal_values_MHz": {"r²SCAN": [-37.1, -37.8, -75.9], "LAK": [-40.1, -40.8, -76.7], "HSE06": [-38.9, -39.5, -77.9]}}, {"nucleus": "¹⁷O of atom 80", "neighbours_(and_how_many_O_each_metal_has)": "Ga at 1.87 Å (4 O), Zn at 1.88 Å (4 O), Zn at 1.92 Å (3 O)", "from_the_defect_Å": 2.94, "in_the_perfect_film": "Ga at 1.84 Å (4 O), Zn at 1.87 Å (4 O), Zn at 1.92 Å (4 O)", "moved_from_there_Å": 0.08, "spin_in_s,_p_and_d": {"r²SCAN": "0.006 0.052 0.000", "LAK": "0.006 0.055 0.000", "HSE06": "0.006 0.047 0.000"}, "isotropic_coupling_MHz": {"r²SCAN": -51.1, "LAK": -54.0, "HSE06": -48.9}, "principal_values_MHz": {"r²SCAN": [-40.8, -40.9, -71.6], "LAK": [-43.9, -44.2, -73.8], "HSE06": [-39.3, -39.4, -67.9]}}, {"nucleus": "¹¹⁵In of atom 7", "neighbours": "O at 2.09, 2.12, 2.13, 2.18 and 2.27 Å; nearest metal Ga at 3.06 Å", "from_the_defect_Å": 4.82, "in_the_perfect_film": "O at 2.07, 2.12, 2.12, 2.21 and 2.24 Å; nearest metal Ga at 3.03 Å", "moved_from_there_Å": 0.1, "spin_in_s,_p_and_d": {"r²SCAN": "0.002 0.001 0.001", "LAK": "0.001 0.001 0.001", "HSE06": "0.002 0.001 0.001"}, "isotropic_coupling_MHz": {"r²SCAN": 45.2, "LAK": 39.0, "HSE06": 40.8}, "principal_values_MHz": {"r²SCAN": [43.7, 44.0, 47.9], "LAK": [37.4, 37.7, 42.0], "HSE06": [39.3, 39.5, 43.5]}}, {"nucleus": "¹¹⁵In of atom 8", "neighbours": "O at 2.05, 2.10, 2.17, 2.19 and 2.21 Å; nearest metal Ga at 2.97 Å", "from_the_defect_Å": 2.49, "in_the_perfect_film": "O at 2.10, 2.17, 2.17, 2.18, 2.21 and 2.24 Å; nearest metal Ga at 3.02 Å", "moved_from_there_Å": 0.3, "spin_in_s,_p_and_d": {"r²SCAN": "-0.001 -0.001 0.001", "LAK": "-0.001 -0.001 0.001", "HSE06": "-0.001 0.000 0.001"}, "isotropic_coupling_MHz": {"r²SCAN": -22.6, "LAK": -29.2, "HSE06": -18.5}, "principal_values_MHz": {"r²SCAN": [-20.0, -23.8, -24.2], "LAK": [-26.7, -30.2, -30.8], "HSE06": [-15.2, -20.0, -20.4]}}], "ESR_pattern's_standard_deviation_mT": {"whole": {"r²SCAN": 304.3, "LAK": 308.5, "HSE06": 331.1}, "without_the_nucleus_that_adds_most": {"r²SCAN": 5.6, "LAK": 5.5, "HSE06": 5.0}}, "run_times": ["r²SCAN single point with spin, and hyperfine couplings, in VASP (167 atoms): 2,085 s on 16 vCPUs (AMD EPYC).", "LAK single point with spin, and hyperfine couplings, in VASP (167 atoms): 2,578 s on 16 vCPUs (AMD EPYC).", "HSE06 single point with spin, and hyperfine couplings, in VASP (167 atoms): 3,651 s on 32 vCPUs (Intel Xeon)."]}